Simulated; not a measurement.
{"formula": "Nb2Co6B", "space_group": "Fm-3m", "property": "magnetic ground state among collinear orders", "method": {"name": "r²SCAN", "program": "dft", "known_error": "On metals of V to Ni other than oxides and halides in our tests, it told rightly whether a magnet has a net moment or is an antiferromagnet in 82 of 96, made strong magnets' net moments 14% too large on average, and gave moments to 13 of 22 that have no magnetic order. Its competing phases and elements may have used any of our builds. Put on one zero, their energies agreed within 0.13 meV per atom in nine of ten, but about one magnetic run in fifty ended in another state."}, "notes": ["The moments are spins alone, and a site's is that within a sphere whose radius is about 0.4 of its atom's shortest bond.", "r²SCAN puts the magnetic metals Cr, Fe and Co too low in energy beside many of their compounds, so one that has been made can seem unstable, most of all where that element is among its competing phases.", "Plain r²SCAN's moments in the antiferromagnetic metals that we tested were about right where the measured ones are large, but 1 to 2 μB too high where those are about 2 μB or less. Plain r²SCAN also gives moments, small or large, to many metals that have no magnetic order."], "caution": "Some of these results are doubtful; see the notes after them.", "structure": {"cell": {"a": 7.386}, "sites": [["Nb", "8c", 0.25, 0.25, 0.25], ["Co", "24e", 0.2602, 0, 0], ["B", "4a", 0, 0, 0]], "relaxed_in": "r²SCAN", "starting_structure": "a calculated one from the Open Quantum Materials Database"}, "values": {"magnetic_order": "antiferromagnetic", "kind_of_order_is_decided_in_this_method": false, "net_moment_μB_per_formula_unit": 0.0, "site_moments_μB": {"Co": [0.67, -0.67]}, "list_of_orders": [{"order": "spins opposed in 1/3 of the Co–Co pairs at 2.49 Å, 1/3 at 2.71 Å and 1/3 at 3.53 Å (0.2 to 0.9 μB on Co)", "energy_meV_per_magnetic_atom": -4.0}, {"order": "the ground state's order (spins opposed in half of the Co–Co pairs at 2.49 Å, half at 2.71 Å and all at 3.53 Å)", "energy_meV_per_magnetic_atom": -3.9}, {"order": "spins opposed in all of the Co–Co pairs at 3.53 Å (0.9 μB on only 1/3 of the Co)", "energy_meV_per_magnetic_atom": -3.8}, {"order": "spins opposed in half of the Co–Co pairs at 2.49 Å, half at 2.71 Å and 2/3 at 3.53 Å (0.3 to 0.7 μB on Co)", "energy_meV_per_magnetic_atom": -3.8}, {"order": "parallel spins on Co with Nb opposed (0.3 μB on Co)", "energy_meV_per_magnetic_atom": 0}]}, "ground_state": {"method": "r²SCAN", "program": "dft", "energy_above_hull_meV_per_atom": 113}, "notes_on_the_results": {"notes": ["By their coarse meshes of k-points, the list's energies can be several meV off.", "The magnetic order is undecided, since the lowest states are too close to rank with confidence. One of them has a net moment of 0.7 μB per formula unit, and the values are for another. Spins are opposed in half of the Co–Co pairs at 2.51 Å and in half at 2.72 Å. The spins form alternating (111) layers, 2.0 to 2.2 Å apart.", "This is the lowest state found from 11 collinear starts. The list's distances and energies, per Co, are from rougher runs with fewer k-points, on the structure relaxed from parallel spins. With the two compared states relaxed and with the full k-points, this state lies 7.4 meV per Co below the state whose large Co spins are parallel. The list leaves out further states, from +2.2 up.", "In its magnetic order, a distortion strains the crystal by up to 1.1% and shifts atoms by up to 0.01 Å, which is averaged out in the structure that is given."]}}